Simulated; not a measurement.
{"series": "A free film of polar orthorhombic (Pca2₁) ZrO2 with (101) faces, 8 layers of cations thick, at its crystal's own lattice, with n × (NH3 taken up) on each face of the cell", "what_changes": "the number n", "about": "These values are gathered from the members' own records, and the series may have further members that aren't given here. A pair of members is compared in the methods that have both. The methods disagree on it if two put it in opposite orders, each by more than any stated margin, and it's otherwise too close to tell if one is within that margin. Signs are counted likewise. A percentage is null where the mean size is within the margin. Agreement between methods doesn't show that they're right.", "quantities": [{"quantity": "the film's energy over the compound's usual crystal, against free NH3 at 0 K, in meV per cation", "methods_and_checks": ["Single points, in VASP unless another code is named, on r²SCAN+rVV10 structures that the learned potential PET-MAD searched, at 0 K with static nuclei. One-shot HSE06 is HSE06's energy and levels on r²SCAN+rVV10's orbitals, without self-consistency. r²SCAN+rVV10's adsorption energies of water, with no vibrations, against 10 heats measured on oxides' powders: 39% off on average (our mark is 25%), and 10 are too large in size; the changes between them are 59% off (mark 50%), and 26 of 33 go the right way. This missed our marks. r²SCAN+rVV10's adsorption energies of water and ammonia, with no vibrations, against 6 from thermal desorption off single faces of TiO2 and MgO: 24% off on average (our mark is 25%), and 5 are too large in size; the changes between them are 40% off (mark 50%), and 6 of 6 go the right way. This met our marks. r²SCAN+rVV10's surface energies with water, against 7 measured on powders: 62% off on average (our mark is 25%), and 0 are too large in size; the changes between them are 92% off (mark 50%), and 13 of 17 go the right way. This missed our marks. A search with twice the effort, from another seed, found a lower form, by over 0.02 J/m², in 3 of 34 films with an ending or moved ions that keep their phase. The largest gain was 0.09 J/m², or 8% of their mean surface energy. The records give the forms so found, but a film with no such start may have missed as much."], "members": [{"member": "n = 1", "note": "A film that we count as having left this phase is 0.17 J/m² lower in r²SCAN+rVV10. Its faces have over 11 μC/cm² of uncancelled charge. Any faces with which it leaves its phase are passed over, so its faces needn't be those that it has at other thicknesses. The bare film that its change counts from is only metastable, 0.24 J/m² over one that has left the phase, in r²SCAN+rVV10.", "r²SCAN+rVV10": 457.8, "r²SCAN": 418.3, "PBEsol": 398.1, "LDA": 414.0, "one-shot HSE06": 400.9}, {"member": "n = 3", "note": "A film that we count as having left this phase is 0.17 J/m² lower in r²SCAN+rVV10. Its faces have over 11 μC/cm² of uncancelled charge. Any faces with which it leaves its phase are passed over, so its faces needn't be those that it has at other thicknesses. The bare film that its change counts from is only metastable, 0.24 J/m² over one that has left the phase, in r²SCAN+rVV10.", "r²SCAN+rVV10": 217.9, "r²SCAN": 224.3, "PBEsol": 196.9, "LDA": 115.9, "one-shot HSE06": 253.8}], "agreement": {"margin": 3.0, "all methods": {"on_each_member's_sign": {"agree": 2, "disagree": 0}, "on_each_pair's_order": {"agree": 1, "disagree": 0}}, "r²SCAN against r²SCAN+rVV10": {"on_each_member's_sign": {"agree": 2, "disagree": 0}, "on_each_pair's_order": {"agree": 1, "disagree": 0}, "mean_difference": -16.5, "mean_absolute_difference_as_percent_of_the_mean_size": 6.8, "mean_absolute_difference_in_changes_between_members_as_percent_of_their_mean_size": 19.1}, "PBEsol against r²SCAN+rVV10": {"on_each_member's_sign": {"agree": 2, "disagree": 0}, "on_each_pair's_order": {"agree": 1, "disagree": 0}, "mean_difference": -40.3, "mean_absolute_difference_as_percent_of_the_mean_size": 11.9, "mean_absolute_difference_in_changes_between_members_as_percent_of_their_mean_size": 16.1}, "LDA against r²SCAN+rVV10": {"on_each_member's_sign": {"agree": 2, "disagree": 0}, "on_each_pair's_order": {"agree": 1, "disagree": 0}, "mean_difference": -72.9, "mean_absolute_difference_as_percent_of_the_mean_size": 21.6, "mean_absolute_difference_in_changes_between_members_as_percent_of_their_mean_size": 24.3}, "one-shot HSE06 against r²SCAN+rVV10": {"on_each_member's_sign": {"agree": 2, "disagree": 0}, "on_each_pair's_order": {"agree": 1, "disagree": 0}, "mean_difference": -10.5, "mean_absolute_difference_as_percent_of_the_mean_size": 13.7, "mean_absolute_difference_in_changes_between_members_as_percent_of_their_mean_size": 38.7}}}, {"quantity": "the film's gap, in eV", "methods_and_checks": ["Single points, in VASP unless another code is named, on r²SCAN+rVV10 structures that the learned potential PET-MAD searched, at 0 K with static nuclei. One-shot HSE06 is HSE06's energy and levels on r²SCAN+rVV10's orbitals, without self-consistency. The crystals' ionisation energies in HSE06, one-shot or self-consistent, against 9 from photoemission on oxides and GaN: 7% off on average (our mark is 10%), and 3 are too large in size; the changes between them are 71% off (mark 50%), and 24 of 27 go the right way. This missed our marks. A search with twice the effort, from another seed, found a lower form, by over 0.02 J/m², in 3 of 34 films with an ending or moved ions that keep their phase. The largest gain was 0.09 J/m², or 8% of their mean surface energy. The records give the forms so found, but a film with no such start may have missed as much. With hydrogen on the faces, the levels depend on which of several nearly tied arrangements is lowest. In 33 of our first 94 watered films with several forms, those within 0.1 eV of each other differed by over 0.5 eV in the vacuum's step, and by up to 1.9 eV, or 30% of an ionisation energy. One-shot gaps are wider than self-consistent ones by 10% in TiO2, 32% in CeO2, and within 5% of them in our other compounds that had both."], "members": [{"member": "n = 1", "note": "A film that we count as having left this phase is 0.17 J/m² lower in r²SCAN+rVV10. Its faces have over 11 μC/cm² of uncancelled charge. Any faces with which it leaves its phase are passed over, so its faces needn't be those that it has at other thicknesses. The bare film that its change counts from is only metastable, 0.24 J/m² over one that has left the phase, in r²SCAN+rVV10.", "r²SCAN+rVV10": 2.74, "one-shot HSE06": 3.87}, {"member": "n = 3", "note": "A film that we count as having left this phase is 0.17 J/m² lower in r²SCAN+rVV10. Its faces have over 11 μC/cm² of uncancelled charge. Any faces with which it leaves its phase are passed over, so its faces needn't be those that it has at other thicknesses. The bare film that its change counts from is only metastable, 0.24 J/m² over one that has left the phase, in r²SCAN+rVV10.", "r²SCAN+rVV10": 2.57, "one-shot HSE06": 3.27}], "agreement": {"margin": 0.05, "one-shot HSE06 against r²SCAN+rVV10": {"on_each_member's_sign": {"agree": 2, "disagree": 0}, "on_each_pair's_order": {"agree": 1, "disagree": 0}, "mean_difference": 0.915, "mean_absolute_difference_as_percent_of_the_mean_size": 34.5, "mean_absolute_difference_in_changes_between_members_as_percent_of_their_mean_size": 252.9}}}, {"quantity": "the energy of the change from the bare film, against free NH3 at 0 K, in eV for each (NH3 taken up)", "methods_and_checks": ["Single points, in VASP unless another code is named, on r²SCAN+rVV10 structures that the learned potential PET-MAD searched, at 0 K with static nuclei. One-shot HSE06 is HSE06's energy and levels on r²SCAN+rVV10's orbitals, without self-consistency. r²SCAN+rVV10's adsorption energies of water, with no vibrations, against 10 heats measured on oxides' powders: 39% off on average (our mark is 25%), and 10 are too large in size; the changes between them are 59% off (mark 50%), and 26 of 33 go the right way. This missed our marks. r²SCAN+rVV10's adsorption energies of water and ammonia, with no vibrations, against 6 from thermal desorption off single faces of TiO2 and MgO: 24% off on average (our mark is 25%), and 5 are too large in size; the changes between them are 40% off (mark 50%), and 6 of 6 go the right way. This met our marks. r²SCAN+rVV10's surface energies with water, against 7 measured on powders: 62% off on average (our mark is 25%), and 0 are too large in size; the changes between them are 92% off (mark 50%), and 13 of 17 go the right way. This missed our marks. A search with twice the effort, from another seed, found a lower form, by over 0.02 J/m², in 3 of 34 films with an ending or moved ions that keep their phase. The largest gain was 0.09 J/m², or 8% of their mean surface energy. The records give the forms so found, but a film with no such start may have missed as much."], "members": [{"member": "n = 1", "note": "A film that we count as having left this phase is 0.17 J/m² lower in r²SCAN+rVV10. Its faces have over 11 μC/cm² of uncancelled charge. Any faces with which it leaves its phase are passed over, so its faces needn't be those that it has at other thicknesses. The bare film that its change counts from is only metastable, 0.24 J/m² over one that has left the phase, in r²SCAN+rVV10.", "r²SCAN+rVV10": -1.576, "r²SCAN": -1.453, "PBEsol": -1.362, "LDA": -1.69, "one-shot HSE06": -1.412}, {"member": "n = 3", "note": "A film that we count as having left this phase is 0.17 J/m² lower in r²SCAN+rVV10. Its faces have over 11 μC/cm² of uncancelled charge. Any faces with which it leaves its phase are passed over, so its faces needn't be those that it has at other thicknesses. The bare film that its change counts from is only metastable, 0.24 J/m² over one that has left the phase, in r²SCAN+rVV10.", "r²SCAN+rVV10": -1.165, "r²SCAN": -1.002, "PBEsol": -0.991, "LDA": -1.358, "one-shot HSE06": -0.863}], "agreement": {"margin": 0.03, "all methods": {"on_each_member's_sign": {"agree": 2, "disagree": 0}, "on_each_pair's_order": {"agree": 1, "disagree": 0}}, "r²SCAN against r²SCAN+rVV10": {"on_each_member's_sign": {"agree": 2, "disagree": 0}, "on_each_pair's_order": {"agree": 1, "disagree": 0}, "mean_difference": 0.143, "mean_absolute_difference_as_percent_of_the_mean_size": 10.4, "mean_absolute_difference_in_changes_between_members_as_percent_of_their_mean_size": 9.7}, "PBEsol against r²SCAN+rVV10": {"on_each_member's_sign": {"agree": 2, "disagree": 0}, "on_each_pair's_order": {"agree": 1, "disagree": 0}, "mean_difference": 0.194, "mean_absolute_difference_as_percent_of_the_mean_size": 14.2, "mean_absolute_difference_in_changes_between_members_as_percent_of_their_mean_size": 9.7}, "LDA against r²SCAN+rVV10": {"on_each_member's_sign": {"agree": 2, "disagree": 0}, "on_each_pair's_order": {"agree": 1, "disagree": 0}, "mean_difference": -0.153, "mean_absolute_difference_as_percent_of_the_mean_size": 11.2, "mean_absolute_difference_in_changes_between_members_as_percent_of_their_mean_size": 19.2}, "one-shot HSE06 against r²SCAN+rVV10": {"on_each_member's_sign": {"agree": 2, "disagree": 0}, "on_each_pair's_order": {"agree": 1, "disagree": 0}, "mean_difference": 0.233, "mean_absolute_difference_as_percent_of_the_mean_size": 17.0, "mean_absolute_difference_in_changes_between_members_as_percent_of_their_mean_size": 33.6}}}, {"quantity": "the vacuum's level beside the polarisation's negative face, over that beside its positive one, in eV", "methods_and_checks": ["Single points, in VASP unless another code is named, on r²SCAN+rVV10 structures that the learned potential PET-MAD searched, at 0 K with static nuclei. One-shot HSE06 is HSE06's energy and levels on r²SCAN+rVV10's orbitals, without self-consistency. It hasn't been checked against measurements. A search with twice the effort, from another seed, found a lower form, by over 0.02 J/m², in 3 of 34 films with an ending or moved ions that keep their phase. The largest gain was 0.09 J/m², or 8% of their mean surface energy. The records give the forms so found, but a film with no such start may have missed as much. With hydrogen on the faces, the levels depend on which of several nearly tied arrangements is lowest. In 33 of our first 94 watered films with several forms, those within 0.1 eV of each other differed by over 0.5 eV in the vacuum's step, and by up to 1.9 eV, or 30% of an ionisation energy."], "members": [{"member": "n = 1", "note": "A film that we count as having left this phase is 0.17 J/m² lower in r²SCAN+rVV10. Its faces have over 11 μC/cm² of uncancelled charge. Any faces with which it leaves its phase are passed over, so its faces needn't be those that it has at other thicknesses. The bare film that its change counts from is only metastable, 0.24 J/m² over one that has left the phase, in r²SCAN+rVV10.", "r²SCAN+rVV10": 1.27, "r²SCAN": 1.28, "PBEsol": 1.16, "LDA": 1.17}, {"member": "n = 3", "note": "A film that we count as having left this phase is 0.17 J/m² lower in r²SCAN+rVV10. Its faces have over 11 μC/cm² of uncancelled charge. Any faces with which it leaves its phase are passed over, so its faces needn't be those that it has at other thicknesses. The bare film that its change counts from is only metastable, 0.24 J/m² over one that has left the phase, in r²SCAN+rVV10.", "r²SCAN+rVV10": 1.19, "r²SCAN": 1.2, "PBEsol": 1.06, "LDA": 1.05}], "agreement": {"margin": 0.05, "all methods": {"on_each_member's_sign": {"agree": 2, "disagree": 0}, "on_each_pair's_order": {"agree": 1, "disagree": 0}}, "r²SCAN against r²SCAN+rVV10": {"on_each_member's_sign": {"agree": 2, "disagree": 0}, "on_each_pair's_order": {"agree": 1, "disagree": 0}, "mean_difference": 0.01, "mean_absolute_difference_as_percent_of_the_mean_size": 0.8, "mean_absolute_difference_in_changes_between_members_as_percent_of_their_mean_size": 0.0}, "PBEsol against r²SCAN+rVV10": {"on_each_member's_sign": {"agree": 2, "disagree": 0}, "on_each_pair's_order": {"agree": 1, "disagree": 0}, "mean_difference": -0.12, "mean_absolute_difference_as_percent_of_the_mean_size": 9.8, "mean_absolute_difference_in_changes_between_members_as_percent_of_their_mean_size": 25.0}, "LDA against r²SCAN+rVV10": {"on_each_member's_sign": {"agree": 2, "disagree": 0}, "on_each_pair's_order": {"agree": 1, "disagree": 0}, "mean_difference": -0.12, "mean_absolute_difference_as_percent_of_the_mean_size": 9.8, "mean_absolute_difference_in_changes_between_members_as_percent_of_their_mean_size": 50.0}}}, {"quantity": "the polar shift in the film's middle, as a percentage of the crystal's", "methods_and_checks": ["Single points, in VASP unless another code is named, on r²SCAN+rVV10 structures that the learned potential PET-MAD searched, at 0 K with static nuclei. One-shot HSE06 is HSE06's energy and levels on r²SCAN+rVV10's orbitals, without self-consistency. It hasn't been checked against measurements. A search with twice the effort, from another seed, found a lower form, by over 0.02 J/m², in 3 of 34 films with an ending or moved ions that keep their phase. The largest gain was 0.09 J/m², or 8% of their mean surface energy. The records give the forms so found, but a film with no such start may have missed as much. With hydrogen on the faces, the levels depend on which of several nearly tied arrangements is lowest. In 33 of our first 94 watered films with several forms, those within 0.1 eV of each other differed by over 0.5 eV in the vacuum's step, and by up to 1.9 eV, or 30% of an ionisation energy."], "members": [{"member": "n = 1", "note": "A film that we count as having left this phase is 0.17 J/m² lower in r²SCAN+rVV10. Its faces have over 11 μC/cm² of uncancelled charge. Any faces with which it leaves its phase are passed over, so its faces needn't be those that it has at other thicknesses. The bare film that its change counts from is only metastable, 0.24 J/m² over one that has left the phase, in r²SCAN+rVV10.", "r²SCAN+rVV10": 31.0}, {"member": "n = 3", "note": "A film that we count as having left this phase is 0.17 J/m² lower in r²SCAN+rVV10. Its faces have over 11 μC/cm² of uncancelled charge. Any faces with which it leaves its phase are passed over, so its faces needn't be those that it has at other thicknesses. The bare film that its change counts from is only metastable, 0.24 J/m² over one that has left the phase, in r²SCAN+rVV10.", "r²SCAN+rVV10": 35.0}]}]}